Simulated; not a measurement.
{"material": "Fm-3m HoAs(100) on Fm-3m TbAs(100)", "family": "joints between two conductors", "design": {"substrate": "TbAs", "film": "HoAs", "fit": 1}, "method": "One abrupt interface between two stoichiometric slabs in vacuum, at 0 K, with the film strained to the substrate. Indices are on the axes of each space group's standard setting. Each crystal was relaxed beforehand in r²SCAN+rVV10 in VASP. The learned potential PET-MAD ranked its faces and endings, and with D3 chose the arrangement, and but for magnetic metals and some other magnets set the film's thinning and inner displacements and each slab's far face, which DFT holds as they are. r²SCAN+rVV10 in our DFT code (PAW, 480 eV, dipole correction) relaxed up to 6 Å on each side of the interface, and the same atoms of each slab alone, for up to three pairs of endings. The values are those of the pair with the highest work of separation less the cost of its two cuts, which is the potential's less what the bare slabs gain in DFT.", "check_against_measurements": {"summary": "The works were compared with published values for 30 pairs. The 6 pairs of solid elements, whose values rest on estimated surface energies, were 0.27 J/m² off (root mean square), but the 24 of a metal on a carbide, nitride or boride, mostly measured as liquid drops and then raised by 28% (the median by which the solid metals' calculated surface energies exceed their liquids' measured surface tensions), were 1.3 J/m² too high on average, and their differences hardly beat predicting none (1.15 against 1.26 J/m²). The work functions of 41 faces, nearly all of elements, were 0.31 eV off, and 0.11 eV too low on average. Works between other compounds, and the distance, are unchecked. About a fifth of the library was added after this comparison: most of its magnets, ordered alloys and semimetals, every crystal of over 24 atoms, and those with Pr, Nd or a noble gas.", "properties": {"work of separation": {"bar": "missed, with an error in a change of 1.18 J/m², against a bar of 0.45 and 1.44 for predicting no change", "least_change_taken_as_resolved": "1.45 J/m²"}, "contact potential": {"bar": "missed, with an error in a change of 0.41 eV, against a bar of 0.30 and 0.82 for predicting no change", "least_change_taken_as_resolved": "0.45 eV"}}}, "known_limit": "Where our DFT code holds a lanthanide's 4f shell in the core, it uses pslibrary's PAW files with an added f projector. That projector was set by agreement with VASP, so a repeat in VASP isn't wholly independent.", "warnings": ["The 4f electrons of Tb and Ho are held in the core, as for a trivalent atom, by pslibrary's PAW files with an added f projector that was set by agreement with VASP.", "Nothing tests how far the two crystals would react in time, or whether this interface could be grown. Other faces, endings or oxygen contents can give very different values."], "caution": "Some of these results are doubtful; see the notes after them.", "substrate": {"formula": "TbAs", "space_group": "Fm-3m", "lattice_lengths_A": [5.824, 5.824, 5.824], "face": "(100)", "cells_in_the_ending": 1, "outer_planes_before_relaxing": "TbAs, TbAs at 2.9 Å", "on_the_relaxed_bare_face": "each element's outermost atom lies at a depth of 0.0 Å for As and 0.1 Å for Tb", "bare_work_function_eV": 3.99}, "film": {"formula": "HoAs", "space_group": "Fm-3m", "lattice_lengths_A": [5.763, 5.763, 5.763], "face": "(100)", "cells_in_the_ending": 1, "outer_planes_before_relaxing": "HoAs, HoAs at 2.9 Å", "on_the_relaxed_bare_face": "each element's outermost atom lies at a depth of 0.0 Å for As and 0.2 Å for Ho", "note": "The lattice lengths are the unstrained crystal's, and the bare levels the strained film's.", "bare_work_function_eV": 4.06}, "fit": "1 cell of HoAs(100) on 1 of TbAs(100), with [01-1] along [011], in 17.0 Å² and 16 atoms; the film is strained by +1.1% and +1.1% in the plane and −0.1% along its normal", "values": {"work_of_separation_J_per_m2": 1.87, "shortest_distance_across_A": 2.88, "contact_potential_eV": 0.06}, "standard_errors": {}, "definitions": {"work_of_separation_J_per_m2": "The energy to part the interface into two relaxed slabs, with the film still strained.", "shortest_distance_across_A": "The shortest distance between an atom of the substrate and one of the film.", "contact_potential_eV": "The film's work function less the substrate's, on the bare faces that join."}, "search": ["the learned potential PET-MAD, with D3's dispersion, relaxed 32 placings, and has a work of separation of 1.79 J/m² for this one", "TbAs ends, before relaxing and in one cell of its face, in TbAs, TbAs at 2.9 Å", "HoAs ends, before relaxing and in one cell of its face, in HoAs, HoAs at 2.9 Å", "the potential has no spin, and was given Y in place of Tb and Y in place of Ho"], "other_endings": [], "bonding": "shortest distance across 2.88 Å (Ho–As, the film's atom first); contacts within 1.17 times their covalent radii and 0.7 Å of both atoms' shortest: Ho–As 5.9 per nm² at 2.88 Å, As–Tb 5.9 per nm² at 2.89 Å", "structure": {"cell_A": [[4.118, 0.0, 0.0], [0.0, 4.118, 0.0], [0.0, 0.0, 33.6]], "symbols": "Tb As Tb As Tb As Tb As Ho As Ho As Ho As Ho As", "substrate_atoms": 8, "positions_from_the_learned_potential_A": [[2.06, 2.06, 6.76], [4.12, 0.0, 6.62], [4.12, 0.0, 9.55], [2.06, 2.06, 9.58], [2.06, 2.06, 12.47], [4.12, 0.01, 12.46], [0.0, 0.0, 15.36], [2.06, 2.07, 15.36], [0.01, 0.0, 26.84], [2.07, 2.06, 26.98], [2.07, 2.06, 24.05], [0.01, 0.0, 24.02], [0.01, 0.0, 21.13], [2.06, 2.06, 21.14], [2.07, 2.06, 18.25], [0.01, 0.01, 18.25]], "relaxed_positions_A": [[2.06, 2.06, 6.76], [4.12, 0.0, 6.62], [4.12, 0.0, 9.55], [2.06, 2.06, 9.58], [2.06, 2.06, 12.48], [4.12, 0.0, 12.47], [0.0, 0.01, 15.38], [2.06, 2.06, 15.39], [0.01, 0.01, 26.82], [2.07, 2.07, 26.96], [2.07, 2.06, 24.03], [0.01, 0.01, 24.0], [0.01, 0.01, 21.14], [2.07, 2.06, 21.15], [2.07, 2.07, 18.27], [0.01, 0.01, 18.27]], "largest_force_eV_per_A": 0.014}, "notes_on_the_results": {"warnings": ["TbAs has few states at its Fermi level, which its faces, strain or doping can therefore move, and it's calculated without spin–orbit coupling.", "HoAs has few states at its Fermi level, which its faces, strain or doping can therefore move, and it's calculated without spin–orbit coupling."]}, "run_times": ["structure search with the learned potential PET-MAD and D3 (16 atoms): 76 s on 16 vCPUs (AMD EPYC).", "r²SCAN+rVV10 relaxation of a slab in our DFT code, 3 runs (8 to 16 atoms): 16 to 25 s each on 16 vCPUs (AMD EPYC).", "r²SCAN+rVV10 single point of a slab in our DFT code, 3 runs (8 to 16 atoms): 18 to 42 s each on 16 vCPUs (AMD EPYC)."]}